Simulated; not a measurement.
{"material": "monolayer BiOCl on Ag(111)", "family": "contacts to monolayer semiconductors", "design": {"channel": "BiOCl", "contact": "Ag", "face": null}, "system": "monolayer BiOCl on Ag(111)", "channel": "BiOCl", "contact": "Ag", "contact_structure": "fcc", "contact_face": "(111)", "method": "One unstrained sheet on a slab of the contact, relaxed in r²SCAN+rVV10 by our DFT code, with 0.1 eV of Gaussian smearing, from a structure that the learned potential PET-MAD had chosen and relaxed. The Fermi level and the electrostatic potential are from r²SCAN+rVV10 single points in our DFT code. The work of separation is from r²SCAN+rVV10 single points on the whole and its two parts, in our DFT code. The free sheet's HSE06 band edges, from our DFT code, with spin–orbit shifts from HSE06 runs with and without the coupling in our DFT code, are placed by the electrostatic potential at the sheet's innermost atoms. The values are the cells' weighted mean. The check against measurements used spin–orbit shifts from r²SCAN+rVV10 in VASP, and wasn't repeated with the shifts that are used here.", "check_against_measurements": {"summary": "Against published spectra of 18 monolayers on clean conductors (such as those of Bruix et al.), hole barriers were 0.20 eV off (root mean square, and 0.64 at worst), and the change from one channel to another 0.13 eV off, while three monolayer transistors' electron barriers (Xing et al. and Liu et al.) were 0.16 to 0.63 eV under the calculated ones. The change from one contact to another is much less sure: in those spectra it was 0.23 eV off, no better than predicting no change (0.20), and in devices, mostly of thicker flakes that were calculated as one sheet, it was 0.34 eV off against 0.42, a gain that rests on one laboratory's series, with only 5 of 14 large calculated changes measured at half their size or more. One more measured contact gave no result, as its relaxation didn't settle. A later comparison, with one spectrum each of MoSSe, WSSe, PtTe₂, phosphorene, arsenene and PbI₂ (such as that of Sakano et al.), was worse: their hole barriers were 0.38 eV off (0.73 for phosphorene), and a change of channel 0.41 eV, against 0.73 for predicting none. Beyond those, only the dichalcogenides of Mo and W, PtSe₂, InSe and GaSe were compared. The other properties, the metallic compounds and most of the other contacts weren't.", "properties": {"electron barrier": {"bar": "missed, with an error of 0.23 eV in a change of contact in spectra, against 0.20 for predicting no change, though it met the bar in devices and, over all the spectra, for a change of channel", "least_change_taken_as_resolved": "0.45 eV"}, "hole barrier": {"bar": "missed, with an error of 0.23 eV in a change of contact in spectra, against 0.20 for predicting no change, though it met the bar in devices and, over all the spectra, for a change of channel", "least_change_taken_as_resolved": "0.45 eV"}}, "failed": {"a barrier's change between two contacts, against spectra": "an error in a change of 0.23 eV, against a bar of 0.40 and 0.20 for predicting no change, though it beat that against devices"}}, "limits": "This is an ideal, clean and static contact to an undoped sheet, unlike a metal that is evaporated straight onto one. The free sheet's edges are moved rigidly, which leaves out the contact's screening of the gap and the mixing of their states. Barriers read from transistors can be far lower. Only pure Fe, Co and Ni have spin, and no charge density wave is looked for, though a contact's free top layer can relax into one. The sheet can shift one thin slab's work function by up to about 0.3 eV.", "caution": "Some of these results are doubtful; see the notes after them.", "definitions": "The electron barrier is the sheet's conduction edge less the Fermi level, and the hole barrier the Fermi level less its valence edge. The spacing is between the two facing planes of atoms. The work of separation parts the two without letting either relax.", "free_sheet": {"structure": "matlockite type", "lattice_A": [3.851, 3.851], "ionisation_energy_eV": 8.152, "electron_affinity_eV": 4.731}, "values": {"electron_barrier_eV": -0.381, "hole_barrier_eV": 3.803, "work_function_of_slab_underside_eV": 4.617, "vacuum_level_change_on_adding_sheet_eV": -0.239, "rigid_work_of_separation_J_per_m2": 0.383, "spacing_between_outer_planes_A": 2.924}, "cells": [{"contact_thickness": "4 planes", "contact_strains": [-0.0001, -0.0378], "area_A2": 103.84, "weight": 0.5, "values": {"electron_barrier_eV": -0.388, "hole_barrier_eV": 3.81, "work_function_of_slab_underside_eV": 4.628, "vacuum_level_change_on_adding_sheet_eV": -0.262, "rigid_work_of_separation_J_per_m2": 0.383, "spacing_between_outer_planes_A": 2.922}, "largest_force_eV_per_A": 0.007, "structure_from_learned_potential": {"cell_A": [[3.851, 7.703, 0.0], [-11.554, 3.851, 0.0], [0.0, 0.0, 29.477]], "symbols": ["Bi", "Cl", "Bi", "O", "O", "Cl", "Bi", "Cl", "Bi", "O", "O", "Cl", "Bi", "Cl", "Bi", "O", "O", "Cl", "Bi", "Cl", "Bi", "O", "O", "Cl", "Bi", "Cl", "Bi", "O", "O", "Cl", "Bi", "Cl", "Bi", "O", "O", "Cl", "Bi", "Cl", "Bi", "O", "O", "Cl", "Ag", "Ag", "Ag", "Ag", "Ag", "Ag", "Ag", "Ag", "Ag", "Ag", "Ag", "Ag", "Ag", "Ag", "Ag", "Ag", "Ag", "Ag", "Ag", "Ag", "Ag", "Ag", "Ag", "Ag", "Ag", "Ag", "Ag", "Ag", "Ag", "Ag", "Ag", "Ag", "Ag", "Ag", "Ag", "Ag", "Ag", "Ag", "Ag", "Ag", "Ag", "Ag", "Ag", "Ag", "Ag", "Ag", "Ag", "Ag", "Ag", "Ag", "Ag", "Ag", "Ag", "Ag", "Ag", "Ag", "Ag", "Ag", "Ag", "Ag"], "positions_A": [[-11.433, 7.786, 21.094], [-9.506, 9.712, 22.477], [-9.512, 9.713, 18.571], [-11.432, 9.713, 19.812], [-9.507, 7.785, 19.811], [-11.438, 7.805, 17.092], [-11.435, 11.637, 21.095], [-9.507, 13.564, 22.476], [-9.508, 13.563, 18.575], [-11.433, 13.564, 19.809], [-9.507, 11.638, 19.812], [-11.411, 11.634, 17.093], [-7.583, 7.787, 21.093], [-5.654, 9.712, 22.475], [-5.658, 9.711, 18.573], [-7.582, 9.712, 19.812], [-5.656, 7.784, 19.81], [-7.583, 7.762, 17.093], [-7.582, 11.638, 21.095], [-5.654, 13.562, 22.477], [-5.653, 13.562, 18.569], [-7.581, 13.563, 19.813], [-5.656, 11.637, 19.81], [-7.585, 11.632, 17.101], [-3.732, 3.937, 21.093], [-1.804, 5.863, 22.476], [-1.806, 5.857, 18.565], [-3.73, 5.861, 19.81], [-1.804, 3.937, 19.812], [-3.712, 3.95, 17.095], [-3.731, 7.784, 21.093], [-1.804, 9.712, 22.476], [-1.806, 9.71, 18.573], [-3.73, 9.712, 19.808], [-1.804, 7.789, 19.808], [-3.739, 7.776, 17.092], [-3.73, 11.639, 21.093], [-1.803, 13.562, 22.476], [-1.806, 13.566, 18.565], [-3.731, 13.562, 19.81], [-1.805, 11.635, 19.807], [-3.75, 11.639, 17.092], [0.046, 0.01, 14.262], [1.337, 2.571, 14.229], [-1.502, 2.311, 14.223], [-4.329, 2.06, 14.235], [2.612, 5.153, 14.23], [-0.213, 4.879, 14.264], [-3.032, 4.629, 14.264], [-5.857, 4.384, 14.232], [-8.68, 4.12, 14.268], [1.068, 7.45, 14.265], [-1.755, 7.182, 14.231], [-4.582, 6.939, 14.26], [-7.4, 6.692, 14.267], [-3.281, 9.509, 14.239], [-6.105, 9.264, 14.222], [-7.617, 9.928, 11.836], [-10.185, 4.793, 11.836], [-1.455, 0.685, 11.836], [-0.428, 8.131, 11.836], [-8.901, 7.361, 11.836], [-0.171, 3.252, 11.836], [-2.996, 2.996, 11.836], [-5.82, 2.739, 11.836], [-4.793, 10.185, 11.836], [1.113, 5.82, 11.836], [-1.712, 5.563, 11.836], [-4.536, 5.306, 11.836], [-7.361, 5.05, 11.836], [-3.252, 7.874, 11.836], [-6.077, 7.617, 11.836], [-7.532, 8.302, 9.426], [-6.248, 10.87, 9.426], [2.482, 6.762, 9.426], [-0.342, 6.505, 9.426], [-8.816, 5.734, 9.426], [-0.086, 1.626, 9.426], [-2.91, 1.369, 9.426], [-1.883, 8.816, 9.426], [-4.707, 8.559, 9.426], [1.198, 4.194, 9.426], [-1.626, 3.937, 9.426], [-4.451, 3.68, 9.426], [-7.275, 3.424, 9.426], [-3.167, 6.248, 9.426], [-5.991, 5.991, 9.426], [-7.446, 6.676, 7.0], [-6.162, 9.244, 7.0], [2.568, 5.135, 7.0], [-0.257, 4.878, 7.0], [-8.73, 4.108, 7.0], [0.0, 0.0, 7.0], [1.027, 7.446, 7.0], [-1.797, 7.189, 7.0], [-4.622, 6.933, 7.0], [1.284, 2.568, 7.0], [-1.541, 2.311, 7.0], [-4.365, 2.054, 7.0], [-3.338, 9.5, 7.0], [-3.081, 4.622, 7.0], [-5.906, 4.365, 7.0]]}, "structure_after_dft": {"cell_A": [[3.851, 7.703, 0.0], [-11.554, 3.851, 0.0], [0.0, 0.0, 29.477]], "symbols": ["Bi", "Cl", "Bi", "O", "O", "Cl", "Bi", "Cl", "Bi", "O", "O", "Cl", "Bi", "Cl", "Bi", "O", "O", "Cl", "Bi", "Cl", "Bi", "O", "O", "Cl", "Bi", "Cl", "Bi", "O", "O", "Cl", "Bi", "Cl", "Bi", "O", "O", "Cl", "Bi", "Cl", "Bi", "O", "O", "Cl", "Ag", "Ag", "Ag", "Ag", "Ag", "Ag", "Ag", "Ag", "Ag", "Ag", "Ag", "Ag", "Ag", "Ag", "Ag", "Ag", "Ag", "Ag", "Ag", "Ag", "Ag", "Ag", "Ag", "Ag", "Ag", "Ag", "Ag", "Ag", "Ag", "Ag", "Ag", "Ag", "Ag", "Ag", "Ag", "Ag", "Ag", "Ag", "Ag", "Ag", "Ag", "Ag", "Ag", "Ag", "Ag", "Ag", "Ag", "Ag", "Ag", "Ag", "Ag", "Ag", "Ag", "Ag", "Ag", "Ag", "Ag", "Ag", "Ag", "Ag"], "positions_A": [[-11.435, 7.783, 21.052], [-9.51, 9.71, 22.434], [-9.512, 9.709, 18.528], [-11.435, 9.709, 19.782], [-9.51, 7.784, 19.782], [-11.436, 7.788, 17.124], [-11.435, 11.635, 21.051], [-9.511, 13.561, 22.433], [-9.51, 13.561, 18.527], [-11.436, 13.561, 19.779], [-9.51, 11.636, 19.781], [-11.426, 11.633, 17.126], [-7.584, 7.785, 21.052], [-5.656, 9.709, 22.433], [-5.658, 9.709, 18.527], [-7.584, 9.709, 19.781], [-5.658, 7.784, 19.781], [-7.585, 7.779, 17.124], [-7.584, 11.635, 21.051], [-5.657, 13.56, 22.434], [-5.656, 13.562, 18.528], [-7.584, 13.561, 19.781], [-5.658, 11.635, 19.781], [-7.586, 11.634, 17.134], [-3.733, 3.933, 21.05], [-1.808, 5.859, 22.433], [-1.807, 5.856, 18.526], [-3.732, 5.858, 19.78], [-1.806, 3.932, 19.781], [-3.726, 3.938, 17.126], [-3.732, 7.783, 21.05], [-1.807, 9.71, 22.432], [-1.807, 9.709, 18.526], [-3.732, 9.709, 19.779], [-1.806, 7.785, 19.778], [-3.737, 7.779, 17.124], [-3.732, 11.636, 21.05], [-1.806, 13.56, 22.432], [-1.806, 13.563, 18.526], [-3.732, 13.562, 19.781], [-1.807, 11.635, 19.778], [-3.741, 11.637, 17.127], [0.05, 0.006, 14.219], [1.34, 2.572, 14.195], [-1.496, 2.312, 14.19], [-4.323, 2.058, 14.199], [2.615, 5.143, 14.196], [-0.207, 4.883, 14.214], [-3.024, 4.63, 14.213], [-5.852, 4.375, 14.202], [-8.682, 4.113, 14.215], [1.08, 7.452, 14.214], [-1.75, 7.189, 14.2], [-4.579, 6.934, 14.211], [-7.395, 6.683, 14.213], [-3.28, 9.509, 14.201], [-6.104, 9.254, 14.191], [-7.617, 9.928, 11.832], [-10.185, 4.793, 11.832], [-1.455, 0.685, 11.832], [-0.428, 8.131, 11.832], [-8.901, 7.361, 11.832], [-0.171, 3.252, 11.832], [-2.996, 2.996, 11.832], [-5.82, 2.739, 11.832], [-4.793, 10.185, 11.832], [1.113, 5.82, 11.832], [-1.712, 5.563, 11.832], [-4.536, 5.306, 11.832], [-7.361, 5.05, 11.832], [-3.252, 7.874, 11.832], [-6.077, 7.617, 11.832], [-7.532, 8.302, 9.454], [-6.248, 10.87, 9.454], [2.482, 6.762, 9.454], [-0.342, 6.505, 9.454], [-8.816, 5.734, 9.454], [-0.086, 1.626, 9.454], [-2.91, 1.369, 9.454], [-1.883, 8.816, 9.454], [-4.707, 8.559, 9.454], [1.198, 4.194, 9.454], [-1.626, 3.937, 9.454], [-4.451, 3.68, 9.454], [-7.275, 3.424, 9.454], [-3.167, 6.248, 9.454], [-5.991, 5.991, 9.454], [-7.446, 6.676, 7.072], [-6.162, 9.244, 7.072], [2.568, 5.135, 7.072], [-0.257, 4.878, 7.072], [-8.73, 4.108, 7.072], [0.0, 0.0, 7.072], [1.027, 7.446, 7.072], [-1.797, 7.189, 7.072], [-4.622, 6.933, 7.072], [1.284, 2.568, 7.072], [-1.541, 2.311, 7.072], [-4.365, 2.054, 7.072], [-3.338, 9.5, 7.072], [-3.081, 4.622, 7.072], [-5.906, 4.365, 7.072]]}}, {"contact_thickness": "5 planes", "contact_strains": [-0.0001, -0.0378], "area_A2": 103.84, "weight": 0.5, "values": {"electron_barrier_eV": -0.374, "hole_barrier_eV": 3.796, "work_function_of_slab_underside_eV": 4.605, "vacuum_level_change_on_adding_sheet_eV": -0.217, "rigid_work_of_separation_J_per_m2": 0.382, "spacing_between_outer_planes_A": 2.926}, "largest_force_eV_per_A": 0.003, "structure_from_learned_potential": {"cell_A": [[3.851, 7.703, 0.0], [-11.554, 3.851, 0.0], [0.0, 0.0, 31.907]], "symbols": ["Bi", "Cl", "Bi", "O", "O", "Cl", "Bi", "Cl", "Bi", "O", "O", "Cl", "Bi", "Cl", "Bi", "O", "O", "Cl", "Bi", "Cl", "Bi", "O", "O", "Cl", "Bi", "Cl", "Bi", "O", "O", "Cl", "Bi", "Cl", "Bi", "O", "O", "Cl", "Bi", "Cl", "Bi", "O", "O", "Cl", "Ag", "Ag", "Ag", "Ag", "Ag", "Ag", "Ag", "Ag", "Ag", "Ag", "Ag", "Ag", "Ag", "Ag", "Ag", "Ag", "Ag", "Ag", "Ag", "Ag", "Ag", "Ag", "Ag", "Ag", "Ag", "Ag", "Ag", "Ag", "Ag", "Ag", "Ag", "Ag", "Ag", "Ag", "Ag", "Ag", "Ag", "Ag", "Ag", "Ag", "Ag", "Ag", "Ag", "Ag", "Ag", "Ag", "Ag", "Ag", "Ag", "Ag", "Ag", "Ag", "Ag", "Ag", "Ag", "Ag", "Ag", "Ag", "Ag", "Ag", "Ag", "Ag", "Ag", "Ag", "Ag", "Ag", "Ag", "Ag", "Ag", "Ag", "Ag", "Ag", "Ag", "Ag", "Ag"], "positions_A": [[-11.434, 7.786, 23.522], [-9.507, 9.712, 24.907], [-9.513, 9.712, 21.0], [-11.433, 9.712, 22.24], [-9.509, 7.784, 22.24], [-11.439, 7.805, 19.521], [-11.436, 11.637, 23.523], [-9.509, 13.563, 24.905], [-9.508, 13.562, 21.003], [-11.434, 13.563, 22.237], [-9.508, 11.637, 22.24], [-11.41, 11.634, 19.523], [-7.584, 7.785, 23.521], [-5.654, 9.71, 24.904], [-5.66, 9.71, 21.001], [-7.583, 9.71, 22.241], [-5.658, 7.782, 22.238], [-7.584, 7.759, 19.522], [-7.583, 11.637, 23.523], [-5.655, 13.561, 24.907], [-5.654, 13.561, 20.998], [-7.582, 13.562, 22.242], [-5.658, 11.636, 22.238], [-7.586, 11.631, 19.53], [-3.733, 3.936, 23.52], [-1.805, 5.862, 24.905], [-1.807, 5.856, 20.993], [-3.731, 5.86, 22.237], [-1.804, 3.936, 22.24], [-3.712, 3.949, 19.524], [-3.732, 7.783, 23.52], [-1.805, 9.712, 24.904], [-1.807, 9.709, 21.001], [-3.731, 9.71, 22.235], [-1.804, 7.789, 22.236], [-3.74, 7.774, 19.521], [-3.731, 11.637, 23.521], [-1.804, 13.56, 24.904], [-1.807, 13.564, 20.992], [-3.732, 13.561, 22.238], [-1.806, 11.634, 22.234], [-3.753, 11.638, 19.522], [0.045, 0.01, 16.691], [1.336, 2.572, 16.656], [-1.502, 2.311, 16.65], [-4.33, 2.061, 16.662], [2.611, 5.154, 16.656], [-0.214, 4.878, 16.692], [-3.033, 4.629, 16.692], [-5.858, 4.385, 16.659], [-8.68, 4.121, 16.696], [1.067, 7.45, 16.692], [-1.756, 7.183, 16.658], [-4.582, 6.94, 16.688], [-7.4, 6.694, 16.695], [-3.282, 9.51, 16.666], [-6.106, 9.265, 16.65], [-7.617, 9.928, 14.26], [-10.185, 4.793, 14.26], [-1.455, 0.685, 14.26], [-0.428, 8.131, 14.26], [-8.901, 7.361, 14.26], [-0.171, 3.252, 14.26], [-2.996, 2.996, 14.26], [-5.82, 2.739, 14.26], [-4.793, 10.185, 14.26], [1.113, 5.82, 14.26], [-1.712, 5.563, 14.26], [-4.536, 5.306, 14.26], [-7.361, 5.05, 14.26], [-3.252, 7.874, 14.26], [-6.077, 7.617, 14.26], [-7.532, 8.302, 11.847], [-6.248, 10.87, 11.847], [2.482, 6.762, 11.847], [-0.342, 6.505, 11.847], [-8.816, 5.734, 11.847], [-0.086, 1.626, 11.847], [-2.91, 1.369, 11.847], [-1.883, 8.816, 11.847], [-4.707, 8.559, 11.847], [1.198, 4.194, 11.847], [-1.626, 3.937, 11.847], [-4.451, 3.68, 11.847], [-7.275, 3.424, 11.847], [-3.167, 6.248, 11.847], [-5.991, 5.991, 11.847], [-7.446, 6.676, 9.43], [-6.162, 9.244, 9.43], [2.568, 5.135, 9.43], [-0.257, 4.878, 9.43], [-8.73, 4.108, 9.43], [0.0, 0.0, 9.43], [1.027, 7.446, 9.43], [-1.797, 7.189, 9.43], [-4.622, 6.933, 9.43], [1.284, 2.568, 9.43], [-1.541, 2.311, 9.43], [-4.365, 2.054, 9.43], [-3.338, 9.5, 9.43], [-3.081, 4.622, 9.43], [-5.906, 4.365, 9.43], [-7.361, 5.05, 7.0], [-6.077, 7.617, 7.0], [-8.901, 7.361, 7.0], [-0.171, 3.252, 7.0], [-4.793, 10.185, 7.0], [-7.617, 9.928, 7.0], [1.113, 5.82, 7.0], [-1.712, 5.563, 7.0], [-4.536, 5.306, 7.0], [-10.185, 4.793, 7.0], [-1.455, 0.685, 7.0], [-0.428, 8.131, 7.0], [-3.252, 7.874, 7.0], [-2.996, 2.996, 7.0], [-5.82, 2.739, 7.0]]}, "structure_after_dft": {"cell_A": [[3.851, 7.703, 0.0], [-11.554, 3.851, 0.0], [0.0, 0.0, 31.907]], "symbols": ["Bi", "Cl", "Bi", "O", "O", "Cl", "Bi", "Cl", "Bi", "O", "O", "Cl", "Bi", "Cl", "Bi", "O", "O", "Cl", "Bi", "Cl", "Bi", "O", "O", "Cl", "Bi", "Cl", "Bi", "O", "O", "Cl", "Bi", "Cl", "Bi", "O", "O", "Cl", "Bi", "Cl", "Bi", "O", "O", "Cl", "Ag", "Ag", "Ag", "Ag", "Ag", "Ag", "Ag", "Ag", "Ag", "Ag", "Ag", "Ag", "Ag", "Ag", "Ag", "Ag", "Ag", "Ag", "Ag", "Ag", "Ag", "Ag", "Ag", "Ag", "Ag", "Ag", "Ag", "Ag", "Ag", "Ag", "Ag", "Ag", "Ag", "Ag", "Ag", "Ag", "Ag", "Ag", "Ag", "Ag", "Ag", "Ag", "Ag", "Ag", "Ag", "Ag", "Ag", "Ag", "Ag", "Ag", "Ag", "Ag", "Ag", "Ag", "Ag", "Ag", "Ag", "Ag", "Ag", "Ag", "Ag", "Ag", "Ag", "Ag", "Ag", "Ag", "Ag", "Ag", "Ag", "Ag", "Ag", "Ag", "Ag", "Ag", "Ag"], "positions_A": [[-11.436, 7.782, 23.477], [-9.511, 9.709, 24.86], [-9.513, 9.708, 20.952], [-11.436, 9.708, 22.207], [-9.511, 7.783, 22.208], [-11.437, 7.787, 19.554], [-11.436, 11.634, 23.475], [-9.512, 13.56, 24.859], [-9.511, 13.561, 20.951], [-11.437, 13.56, 22.204], [-9.511, 11.634, 22.207], [-11.427, 11.632, 19.556], [-7.585, 7.784, 23.477], [-5.657, 9.708, 24.859], [-5.659, 9.708, 20.95], [-7.585, 9.708, 22.207], [-5.659, 7.783, 22.207], [-7.586, 7.779, 19.554], [-7.585, 11.634, 23.476], [-5.658, 13.559, 24.86], [-5.657, 13.561, 20.952], [-7.585, 13.56, 22.207], [-5.659, 11.634, 22.206], [-7.587, 11.633, 19.564], [-3.734, 3.931, 23.475], [-1.809, 5.858, 24.859], [-1.808, 5.855, 20.95], [-3.733, 5.857, 22.206], [-1.807, 3.932, 22.207], [-3.726, 3.937, 19.557], [-3.733, 7.783, 23.475], [-1.808, 9.709, 24.858], [-1.808, 9.708, 20.95], [-3.733, 9.708, 22.204], [-1.807, 7.784, 22.204], [-3.738, 7.778, 19.554], [-3.734, 11.635, 23.475], [-1.807, 13.559, 24.859], [-1.807, 13.562, 20.95], [-3.734, 13.561, 22.207], [-1.808, 11.634, 22.204], [-3.742, 11.636, 19.557], [0.043, 0.011, 16.645], [1.333, 2.576, 16.622], [-1.504, 2.317, 16.616], [-4.331, 2.064, 16.625], [2.608, 5.151, 16.621], [-0.214, 4.891, 16.638], [-3.03, 4.637, 16.64], [-5.858, 4.381, 16.63], [-8.689, 4.12, 16.641], [1.073, 7.456, 16.642], [-1.758, 7.194, 16.628], [-4.588, 6.939, 16.637], [-7.403, 6.687, 16.638], [-3.287, 9.514, 16.627], [-6.11, 9.261, 16.618], [-7.617, 9.928, 14.245], [-10.185, 4.793, 14.245], [-1.455, 0.685, 14.245], [-0.428, 8.131, 14.245], [-8.901, 7.361, 14.245], [-0.171, 3.252, 14.245], [-2.996, 2.996, 14.245], [-5.82, 2.739, 14.245], [-4.793, 10.185, 14.245], [1.113, 5.82, 14.245], [-1.712, 5.563, 14.245], [-4.536, 5.306, 14.245], [-7.361, 5.05, 14.245], [-3.252, 7.874, 14.245], [-6.077, 7.617, 14.245], [-7.532, 8.302, 11.858], [-6.248, 10.87, 11.858], [2.482, 6.762, 11.858], [-0.342, 6.505, 11.858], [-8.816, 5.734, 11.858], [-0.086, 1.626, 11.858], [-2.91, 1.369, 11.858], [-1.883, 8.816, 11.858], [-4.707, 8.559, 11.858], [1.198, 4.194, 11.858], [-1.626, 3.937, 11.858], [-4.451, 3.68, 11.858], [-7.275, 3.424, 11.858], [-3.167, 6.248, 11.858], [-5.991, 5.991, 11.858], [-7.446, 6.676, 9.469], [-6.162, 9.244, 9.469], [2.568, 5.135, 9.469], [-0.257, 4.878, 9.469], [-8.73, 4.108, 9.469], [0.0, 0.0, 9.469], [1.027, 7.446, 9.469], [-1.797, 7.189, 9.469], [-4.622, 6.933, 9.469], [1.284, 2.568, 9.469], [-1.541, 2.311, 9.469], [-4.365, 2.054, 9.469], [-3.338, 9.5, 9.469], [-3.081, 4.622, 9.469], [-5.906, 4.365, 9.469], [-7.361, 5.05, 7.072], [-6.077, 7.617, 7.072], [-8.901, 7.361, 7.072], [-0.171, 3.252, 7.072], [-4.793, 10.185, 7.072], [-7.617, 9.928, 7.072], [1.113, 5.82, 7.072], [-1.712, 5.563, 7.072], [-4.536, 5.306, 7.072], [-10.185, 4.793, 7.072], [-1.455, 0.685, 7.072], [-0.428, 8.131, 7.072], [-3.252, 7.874, 7.072], [-2.996, 2.996, 7.072], [-5.82, 2.739, 7.072]]}}], "notes_on_the_results": {"notes": ["in the slab's own method the sheet's conduction edge lies at −0.17 eV from the Fermi level, so with 0.1 eV of smearing electrons enter that band and hold the Fermi level there; the electron barrier uses HSE06's edge with its spin–orbit shift, which lies at −0.21 eV from that one", "a negative electron barrier means that there is none, and its size is overstated, by up to 0.21 eV, since in the slab's own method, which has no spin–orbit coupling, that band begins to fill so much later"]}, "run_times": ["starting structure from the learned potential PET-MAD, 2 runs (102 to 117 atoms): 58 to 63 s each on 16 vCPUs (AMD EPYC).", "r²SCAN+rVV10 relaxation in our DFT code, 2 runs (102 to 117 atoms): 525 to 812 s each on 60 vCPUs (AMD EPYC).", "r²SCAN+rVV10 single point in our DFT code, 2 runs (102 to 117 atoms): 217 to 289 s each on 60 vCPUs (AMD EPYC).", "r²SCAN+rVV10 single points on the whole and its two parts in our DFT code, 2 runs (102 to 117 atoms): 115 to 156 s each on 60 vCPUs (AMD EPYC).", "HSE06 run on the free sheet of BiOCl for its spin–orbit shifts, without the coupling, started from r²SCAN, in our DFT code (6 atoms): 737 s on 16 vCPUs (Intel Xeon).", "HSE06 run on the free sheet of BiOCl for its spin–orbit shifts, with the coupling, started from r²SCAN, in our DFT code (6 atoms): 1,462 s on 16 vCPUs (Intel Xeon)."]}